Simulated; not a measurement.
{"formula": "PbNi(SeO3)2", "space_group": "Cmc2_1", "property": "infrared spectrum", "method": {"name": "r²SCAN+U (U = 2.4 eV on Ni), from the harmonic vibrations at Γ and the Born charges, with those charges from Berry phases, and with the electronic permittivity in HSE06", "program": "dft", "known_error": "In our tests of r²SCAN on 200 measured infrared and Raman lines of 41 crystals, half of the frequencies were within 1.6% and nine in ten within 7%, soft ones worst, but no intensity was compared with a measurement; none of those tests was on a magnet."}, "notes": ["In our tests HSE06's electronic permittivity was 5% below the measured one in MnO, and 7 to 25% below PBEsol+U's in four oxides.", "By symmetry, the optical modes are 12A2, seen in Raman spectra alone; and 17A1 + 11B1 + 17B2, seen in both Raman and infrared spectra.", "Only a few kinds of bond are examined in naming a mode's motion, so it may also stretch others.", "The magnetic order has less symmetry than the atoms, and the modes are averaged over its domains, so any splitting that it causes is left out.", "The lines are at their harmonic, transverse frequencies. Stability away from Γ wasn't calculated. Intensities are areas, averaged over directions and for a mole of the formula as it's written. A relative one has the largest as 100, and is null where symmetry forbids the line. Brackets give the direction of the field that is absorbed. Only the main shares of the kinetic energy are given.", "r²SCAN can greatly overstate the polar distortion of a salt of Pb or Bi, and the frequencies and the static permittivity may then be well off.", "The values leave out spin–orbit coupling.", "The remaining notes are on the crystal's structure and ground state.", "A real form can lie above another if it is made at high pressure or temperature. DFT can also misrank two forms, as r²SCAN puts rutile above anatase, and hcp Co above bcc.", "In our tests on oxides of divalent Mn or Ni, the gap in r²SCAN with a U was mostly too narrow, by up to 1.8 eV.", "With spin–orbit coupling a gap in r²SCAN+U is usually too narrow, so it needn't be nearer the real one than the gap without.", "r²SCAN+U can choose the wrong magnetic order, or give one to a crystal that really has none."], "caution": "Some of these results are doubtful; see the notes after them.", "values": {"infrared_active_lines": 45, "strongest_line_cm-1": 700, "its_intensity_km_per_mol": 1022, "total_intensity_km_per_mol": 5850, "highest_polar_longitudinal_frequency_cm-1": 821, "lines": [{"frequency_cm-1": 32, "symmetry": "A2", "relative_intensity": null, "raman_active": true, "kinetic_energy": "Pb 82%"}, {"frequency_cm-1": 36, "symmetry": "A1 (∥ c)", "relative_intensity": 0, "raman_active": true, "kinetic_energy": "Se 39%, O 26%, Ni 18%", "motion": "shifts SeO₃ groups"}, {"frequency_cm-1": 47, "symmetry": "B1 (∥ a)", "relative_intensity": 10, "raman_active": true, "kinetic_energy": "Pb 53%, O 21%, Se 16%"}, {"frequency_cm-1": 58, "symmetry": "A1 (∥ c)", "relative_intensity": 1, "raman_active": true, "kinetic_energy": "Pb 75%, Se 15%"}, {"frequency_cm-1": 60, "symmetry": "A2", "relative_intensity": null, "raman_active": true, "kinetic_energy": "Se 41%, O 26%, Ni 21%", "motion": "shifts SeO₃ groups"}, {"frequency_cm-1": 77, "symmetry": "B2 (∥ b)", "relative_intensity": 2, "raman_active": true, "kinetic_energy": "Pb 52%, Se 28%"}, {"frequency_cm-1": 87, "symmetry": "B2 (∥ b)", "relative_intensity": 4, "raman_active": true, "kinetic_energy": "Pb 75%"}, {"frequency_cm-1": 95, "symmetry": "A1 (∥ c)", "relative_intensity": 12, "raman_active": true, "kinetic_energy": "Pb 55%, Se 25%, O 15%"}, {"frequency_cm-1": 105, "symmetry": "B1 (∥ a)", "relative_intensity": 0, "raman_active": true, "kinetic_energy": "O 89%", "motion": "turns SeO₃ groups"}, {"frequency_cm-1": 106, "symmetry": "A2", "relative_intensity": null, "raman_active": true, "kinetic_energy": "Se 53%, O 43%", "motion": "shifts SeO₃ groups"}, {"frequency_cm-1": 108, "symmetry": "B2 (∥ b)", "relative_intensity": 1, "raman_active": true, "kinetic_energy": "Se 39%, O 31%, Pb 16%", "motion": "shifts SeO₃ groups"}, {"frequency_cm-1": 114, "symmetry": "A2", "relative_intensity": null, "raman_active": true, "kinetic_energy": "O 93%", "motion": "turns SeO₃ groups"}, {"frequency_cm-1": 123, "symmetry": "B1 (∥ a)", "relative_intensity": 8, "raman_active": true, "kinetic_energy": "Se 57%, O 42%", "motion": "shifts SeO₃ groups"}, {"frequency_cm-1": 135, "symmetry": "B2 (∥ b)", "relative_intensity": 0, "raman_active": true, "kinetic_energy": "Se 50%, O 27%", "motion": "shifts SeO₃ groups"}, {"frequency_cm-1": 139, "symmetry": "A1 (∥ c)", "relative_intensity": 0, "raman_active": true, "kinetic_energy": "Se 58%, O 31%", "motion": "shifts SeO₃ groups"}, {"frequency_cm-1": 153, "symmetry": "A2", "relative_intensity": null, "raman_active": true, "kinetic_energy": "O 95%", "motion": "turns SeO₃ groups"}, {"frequency_cm-1": 157, "symmetry": "B1 (∥ a)", "relative_intensity": 0, "raman_active": true, "kinetic_energy": "O 92%", "motion": "turns SeO₃ groups"}, {"frequency_cm-1": 158, "symmetry": "B2 (∥ b)", "relative_intensity": 0, "raman_active": true, "kinetic_energy": "Se 66%, O 30%", "motion": "shifts SeO₃ groups"}, {"frequency_cm-1": 162, "symmetry": "A1 (∥ c)", "relative_intensity": 0, "raman_active": true, "kinetic_energy": "Se 60%, O 28%", "motion": "shifts SeO₃ groups"}, {"frequency_cm-1": 194, "symmetry": "B2 (∥ b)", "relative_intensity": 5, "raman_active": true, "kinetic_energy": "Ni 41%, O 30%, Se 28%"}, {"frequency_cm-1": 195, "symmetry": "A1 (∥ c)", "relative_intensity": 0, "raman_active": true, "kinetic_energy": "Ni 41%, Se 32%, O 27%"}, {"frequency_cm-1": 205, "symmetry": "A1 (∥ c)", "relative_intensity": 0, "raman_active": true, "kinetic_energy": "Ni 59%, O 21%, Se 20%"}, {"frequency_cm-1": 208, "symmetry": "B1 (∥ a)", "relative_intensity": 16, "raman_active": true, "kinetic_energy": "O 81%, Se 19%", "motion": "turns SeO₃ groups"}, {"frequency_cm-1": 208, "symmetry": "A2", "relative_intensity": null, "raman_active": true, "kinetic_energy": "O 79%, Se 20%", "motion": "turns SeO₃ groups"}, {"frequency_cm-1": 211, "symmetry": "B2 (∥ b)", "relative_intensity": 0, "raman_active": true, "kinetic_energy": "Ni 46%, Se 30%, O 19%"}, {"frequency_cm-1": 229, "symmetry": "B1 (∥ a)", "relative_intensity": 15, "raman_active": true, "kinetic_energy": "Ni 64%, O 26%"}, {"frequency_cm-1": 232, "symmetry": "A2", "relative_intensity": null, "raman_active": true, "kinetic_energy": "Ni 61%, O 26%"}, {"frequency_cm-1": 252, "symmetry": "B2 (∥ b)", "relative_intensity": 5, "raman_active": true, "kinetic_energy": "O 61%, Ni 26%"}, {"frequency_cm-1": 259, "symmetry": "A1 (∥ c)", "relative_intensity": 0, "raman_active": true, "kinetic_energy": "O 72%, Ni 26%"}, {"frequency_cm-1": 266, "symmetry": "B2 (∥ b)", "relative_intensity": 40, "raman_active": true, "kinetic_energy": "O 75%, Ni 21%", "motion": "turns SeO₃ groups"}, {"frequency_cm-1": 270, "symmetry": "A1 (∥ c)", "relative_intensity": 7, "raman_active": true, "kinetic_energy": "O 73%, Ni 19%", "motion": "turns SeO₃ groups"}, {"frequency_cm-1": 311, "symmetry": "A2", "relative_intensity": null, "raman_active": true, "kinetic_energy": "O 87%"}, {"frequency_cm-1": 322, "symmetry": "B1 (∥ a)", "relative_intensity": 28, "raman_active": true, "kinetic_energy": "O 88%", "motion": "turns SeO₃ groups"}, {"frequency_cm-1": 329, "symmetry": "B2 (∥ b)", "relative_intensity": 4, "raman_active": true, "kinetic_energy": "O 86%", "motion": "bends SeO₃ groups"}, {"frequency_cm-1": 331, "symmetry": "A1 (∥ c)", "relative_intensity": 0, "raman_active": true, "kinetic_energy": "O 87%", "motion": "bends SeO₃ groups"}, {"frequency_cm-1": 359, "symmetry": "A2", "relative_intensity": null, "raman_active": true, "kinetic_energy": "O 87%", "motion": "bends SeO₃ groups"}, {"frequency_cm-1": 361, "symmetry": "B1 (∥ a)", "relative_intensity": 0, "raman_active": true, "kinetic_energy": "O 90%", "motion": "bends SeO₃ groups"}, {"frequency_cm-1": 382, "symmetry": "B1 (∥ a)", "relative_intensity": 0, "raman_active": true, "kinetic_energy": "O 91%", "motion": "bends SeO₃ groups"}, {"frequency_cm-1": 392, "symmetry": "A2", "relative_intensity": null, "raman_active": true, "kinetic_energy": "O 93%", "motion": "bends SeO₃ groups"}, {"frequency_cm-1": 416, "symmetry": "A1 (∥ c)", "relative_intensity": 4, "raman_active": true, "kinetic_energy": "O 86%", "motion": "bends SeO₃ groups"}, {"frequency_cm-1": 418, "symmetry": "B2 (∥ b)", "relative_intensity": 16, "raman_active": true, "kinetic_energy": "O 87%", "motion": "bends SeO₃ groups"}, {"frequency_cm-1": 449, "symmetry": "A1 (∥ c)", "relative_intensity": 39, "raman_active": true, "kinetic_energy": "O 80%, Se 19%", "motion": "bends SeO₃ groups"}, {"frequency_cm-1": 484, "symmetry": "B2 (∥ b)", "relative_intensity": 1, "raman_active": true, "kinetic_energy": "O 87%", "motion": "bends SeO₃ groups"}, {"frequency_cm-1": 542, "symmetry": "A1 (∥ c)", "relative_intensity": 20, "raman_active": true, "kinetic_energy": "O 82%", "motion": "bends SeO₃ groups"}, {"frequency_cm-1": 565, "symmetry": "B2 (∥ b)", "relative_intensity": 3, "raman_active": true, "kinetic_energy": "O 82%", "motion": "bends SeO₃ groups"}, {"frequency_cm-1": 653, "symmetry": "A2", "relative_intensity": null, "raman_active": true, "kinetic_energy": "O 79%, Se 21%", "motion": "stretches Se–O antisymmetrically"}, {"frequency_cm-1": 654, "symmetry": "B1 (∥ a)", "relative_intensity": 88, "raman_active": true, "kinetic_energy": "O 79%, Se 21%", "motion": "stretches Se–O antisymmetrically"}, {"frequency_cm-1": 670, "symmetry": "B1 (∥ a)", "relative_intensity": 67, "raman_active": true, "kinetic_energy": "O 84%, Se 16%", "motion": "stretches Se–O antisymmetrically"}, {"frequency_cm-1": 671, "symmetry": "A2", "relative_intensity": null, "raman_active": true, "kinetic_energy": "O 83%, Se 17%", "motion": "stretches Se–O antisymmetrically"}, {"frequency_cm-1": 700, "symmetry": "B2 (∥ b)", "relative_intensity": 100, "raman_active": true, "kinetic_energy": "O 82%, Se 18%", "motion": "stretches Se–O antisymmetrically"}, {"frequency_cm-1": 700, "symmetry": "A1 (∥ c)", "relative_intensity": 15, "raman_active": true, "kinetic_energy": "O 83%, Se 17%", "motion": "stretches Se–O antisymmetrically"}, {"frequency_cm-1": 700, "symmetry": "A1 (∥ c)", "relative_intensity": 2, "raman_active": true, "kinetic_energy": "O 82%, Se 18%", "motion": "stretches Se–O antisymmetrically"}, {"frequency_cm-1": 723, "symmetry": "B2 (∥ b)", "relative_intensity": 32, "raman_active": true, "kinetic_energy": "O 83%, Se 17%", "motion": "stretches Se–O antisymmetrically"}, {"frequency_cm-1": 802, "symmetry": "A1 (∥ c)", "relative_intensity": 20, "raman_active": true, "kinetic_energy": "O 91%", "motion": "stretches Se–O symmetrically"}, {"frequency_cm-1": 805, "symmetry": "B2 (∥ b)", "relative_intensity": 3, "raman_active": true, "kinetic_energy": "O 89%", "motion": "stretches Se–O symmetrically"}, {"frequency_cm-1": 810, "symmetry": "A1 (∥ c)", "relative_intensity": 0, "raman_active": true, "kinetic_energy": "O 90%", "motion": "stretches Se–O symmetrically"}, {"frequency_cm-1": 818, "symmetry": "B2 (∥ b)", "relative_intensity": 0, "raman_active": true, "kinetic_energy": "O 90%", "motion": "stretches Se–O symmetrically"}]}, "structure": {"cell": {"a": 5.479, "b": 9.211, "c": 11.519}, "sites": [["Pb", "4a", 0, 0.1727, 0], ["Ni", "4a", 0, 0.1665, 0.3164], ["Se", "4a", 0, 0.1693, 0.6607], ["Se", "4a", 0, 0.4864, 0.853], ["O", "4a", 0, 0.0633, 0.7814], ["O", "4a", 0, 0.35, 0.4208], ["O", "8b", 0.2286, 0.3962, 0.9266], ["O", "8b", 0.2477, 0.2791, 0.6849]], "relaxed_in": "r²SCAN+U (U = 2.4 eV on Ni)", "starting_structure": "a measured one from the Crystallography Open Database"}, "ground_state": {"method": "r²SCAN+U", "program": "dft", "energy_above_hull_meV_per_atom": 6, "magnetic_order": "antiferromagnetic"}, "notes_on_the_results": {"notes": ["The second strongest line, at 654 cm⁻¹, is 88% as strong as the strongest, so a small error could make them change places.", "The Born charges, as means over directions and each element's atoms, are 3.43 for Pb, 2.34 for Ni, 2.78 for Se and −1.89 for O. A line's dipole needn't follow from the mean Born charges, since their principal values run from 1.38 to 3.70 for Se and from −3.32 to −0.87 for O.", "The remaining notes are on the crystal's structure and ground state.", "The crystal lies 6 meV per atom above another structure of this formula, a measured one (COD 4342415) in space group Pnma.", "The ground state's band edges weren't searched for again with spin–orbit coupling, so its gap with that may be too wide."]}, "run_times": {"this_property": ["r²SCAN+U finite-difference Γ-point phonons with their ground state (40 atoms, 16 k-points, spin-polarised): 15 min on 16 vCPUs (AMD EPYC).", "r²SCAN+U single point with Berry-phase polarisation, 61 runs (40 atoms, 30 k-points, spin-polarised): 32 s to 2.8 min each on 16 vCPUs, summing to 83 min.", "HSE06 single point (40 atoms, 4 k-points, spin-polarised): 50 s on 16 vCPUs (AMD EPYC).", "HSE06 DFPT permittivity and Born charges with their ground state (40 atoms, 4 k-points, further k-points of its own for the field's response, spin-polarised): 19 min on 32 vCPUs (Intel Xeon).", "Together these used 36 vCPU-hours."]}}